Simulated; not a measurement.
{"formula": "Ba2SiS4", "space_group": "P2_1/m", "property": "Bader charges", "method": {"name": "r²SCAN+rVV10, with Bader's analysis of the density", "program": "our DFT code", "known_error": "In our tests on over 100 crystals, our DFT code's and VASP's mean charges of an element differed by 0.01 e in the median, and by about 0.3 e at most, in perchlorates, where our DFT code's match a calculation with all the electrons."}, "notes": ["A Bader charge is not an oxidation state: in a salt it's usually smaller, and in an alloy it also counts how the atoms share the space.", "Our own script averages the atoms' charges, and gives any maximum of the density on a bond between two like atoms of a non-metal or metalloid to those atoms.", "The remaining notes are on the crystal's structure and ground state.", "The gap in r²SCAN+rVV10 is typically 20 to 30% too narrow, by our tests."], "values": {"mean_charges_e": {"Ba": 1.51, "Si": 2.69, "S": -1.43}, "mean_basin_volumes_Å3": {"Ba": 26.6, "Si": 5.5, "S": 31.9}}, "structure": {"cell": {"a": 6.594, "b": 6.724, "c": 8.898, "beta": 109.3}, "sites": [["Ba", "2e", 0.2066, 0.25, 0.0381], ["Ba", "2e", 0.3025, 0.25, 0.5825], ["Si", "2e", 0.8028, 0.25, 0.2172], ["S", "2e", 0.59, 0.25, 0.3522], ["S", "2e", 0.6514, 0.25, 0.9636], ["S", "4f", -0.007, 0.4993, 0.722]], "relaxed_in": "r²SCAN+rVV10", "starting_structure": "a calculated one from the Alexandria database"}, "ground_state": {"method": "r²SCAN+rVV10", "program": "our DFT code", "energy_above_hull_meV_per_atom": 0, "magnetic_order": "none"}, "run_times": {"this_property": ["Our DFT code, r²SCAN+rVV10 single point with Bader charges (14 atoms, 96 k-points): 20 s on 16 vCPUs (AMD EPYC)."]}}